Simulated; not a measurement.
{"formula": "Ca3Ga2Ge3O12", "space_group": "Ia-3d", "property": "band gap under pressure", "method": {"name": "r²SCAN, from cells of slightly less and more volume with the shape and atoms relaxed, at 0 K", "program": "dft", "known_error": "In our tests of r²SCAN on nine mostly stiff crystals without moments, the gap's dE/d ln V was on average 1.0 eV from the measured one and its dE/dP 7 meV per GPa, though a soft crystal's error per GPa can be many times that."}, "notes": ["The remaining notes are on the crystal's structure and ground state.", "The gap in r²SCAN is typically 20 to 30% too narrow, by our tests."], "values": {"gap_slope_with_pressure_meV_per_GPa": 50.8, "gap_slope_with_log_volume_eV": -7.52, "least_direct_gap_slope_with_log_volume_eV": -7.52, "hydrostatic_bulk_modulus_GPa": 148}, "measured": ["Measured: bulk modulus 165 GPa (garnet, single crystal, from measured elastic constants, Brillouin scattering)."], "structure": {"cell": {"a": 12.254}, "sites": [["Ca", "24c", 0.125, 0, 0.25], ["Ga", "16a", 0, 0, 0], ["Ge", "24d", 0.375, 0, 0.25], ["O", "96h", 0.0335, 0.0503, 0.6507]], "relaxed_in": "r²SCAN", "starting_structure": "a measured one from the Crystallography Open Database"}, "ground_state": {"method": "r²SCAN", "program": "dft", "energy_above_hull_meV_per_atom": 0, "band_gap_eV": 3.96, "magnetic_order": "none"}, "notes_on_the_results": {"notes": ["With 2% less and more volume (steps of 0.02 in ln V), and the shape and atoms relaxed, the pressure changes by +3.10 and −2.83 GPa, which is a bulk modulus of 148 GPa.", "The r²SCAN gap changes by +151 meV when squeezed and by −150 meV when stretched, so dE/d ln V is −7.52 eV and dE/dP is 50.8 meV per GPa.", "The gap stays direct, so the least direct gap has nearly the same slope."]}, "run_times": {"this_property": ["r²SCAN relaxation in a fixed cell, 3 runs (80 atoms, 4×4×4 k-mesh): from 21 s (1 step) to 45 s (4 steps) on 16 vCPUs (AMD EPYC), summing to 1.8 min.", "r²SCAN single point with band energies, 3 runs (80 atoms, 3×3×3 k-mesh, bands at 16 k-points): 27 to 30 s each on 16 vCPUs (AMD EPYC), summing to 86 s.", "Together these used 51 vCPU-minutes."]}}